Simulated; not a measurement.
{"material": "amorphous Al₇₁P₂₉ oxide", "nominal_atomic_percent": {"Al": 25.45, "O": 64.16, "P": 10.39}, "how_its_cells_were_made": "The learned potential PET-MAD-S 1.6 cooled 6 melts of about 100 atoms (starting temperature 3700 to 4400 K) at 82 to 96 K/ps, with its pressure corrected to DFT's, to 45% of their starting temperature, and then to 300 K in a few ps. VASP, in r²SCAN+rVV10 without spin, then relaxed each glass's atoms and volume at 0 K. Springs kept the hot anions from pairing. So fast a quench leaves more disorder than a real glass has, and the composition may really crystallise or unmix.", "cell": "Number 2 of 6. One cell's values scatter about the glass's.", "atoms_in_the_cell": {"Al": 25, "O": 65, "P": 11}, "structure": {"method": "A learned potential's quench, last relaxed in r²SCAN+rVV10 by our DFT code.", "cubic_cell_side_angstrom": 10.586, "positions_angstrom": {"Al": [[1.33, 7.9, 7.78], [6.56, 4.16, 1.07], [8.98, 8.17, 5.91], [3.79, 4.82, 0.85], [1.34, 0.48, 1.84], [5.34, 7.12, 0.21], [0.7, 2.27, 4.17], [7.8, 7.44, 3.72], [6.11, 1.84, 5.78], [10.47, 9.87, 10.36], [9.64, 5.37, 0.09], [6.4, 7.17, 7.76], [7.98, 2.96, 3.78], [7.62, 4.44, 9.17], [9.54, 6.19, 7.42], [10.54, 5.7, 4.73], [6.21, 4.36, 6.54], [7.63, 10.44, 3.83], [3.43, 6.16, 9.13], [8.52, 1.58, 8.95], [2.73, 8.32, 0.92], [4.73, 3.12, 8.82], [9.05, 3.32, 6.41], [0.74, 0.15, 8.08], [2.52, 10.36, 4.51]], "O": [[9.76, 2.9, 4.77], [1.96, 6.44, 8.34], [5.03, 6.97, 9.01], [1.26, 0.62, 3.61], [6.34, 6.56, 4.06], [10.58, 7.48, 6.72], [5.83, 2.85, 7.33], [7.82, 8.88, 4.7], [8.08, 0.17, 2.13], [3.7, 4.47, 9.62], [6.19, 3.6, 9.89], [9.29, 6.91, 4.49], [2.43, 4.86, 1.99], [8.87, 9.2, 0.06], [8.28, 1.76, 0.16], [4.95, 5.15, 5.58], [6.64, 8.9, 8.13], [9.95, 4.91, 6.27], [7.87, 8.05, 2.12], [5.4, 5.57, 1.1], [4.33, 1.73, 9.88], [8.79, 1.49, 6.73], [2.02, 2.84, 5.21], [9.57, 6.98, 0.73], [6.2, 0.17, 6.42], [6.95, 3.82, 2.71], [2.16, 8.69, 4.86], [5.4, 7.48, 6.25], [2.81, 8.92, 7.5], [9.37, 0.23, 4.56], [3.36, 9.17, 9.95], [10.31, 0.69, 1.12], [10.08, 0.72, 9.14], [3.52, 10.16, 3.04], [8.08, 4.69, 0.32], [7.09, 1.48, 4.35], [1.32, 9.49, 0.94], [4.55, 2.42, 5.13], [4.41, 3.1, 1.38], [4.64, 8.66, 1.43], [5.97, 9.8, 3.27], [2.67, 1.3, 1.07], [8.09, 7.11, 6.99], [0.47, 0.56, 6.38], [1.64, 6.3, 4.72], [6.68, 5.34, 7.89], [9.32, 5.59, 8.99], [0.39, 4.43, 0.68], [4.68, 10.42, 8.26], [3.07, 0.68, 5.88], [9.14, 9.68, 6.81], [3.35, 6.74, 0.29], [9.11, 2.39, 2.45], [3.96, 7.05, 4.21], [3.33, 2.76, 7.37], [2.23, 7.64, 2.58], [5.06, 0.63, 1.4], [1.1, 2.85, 2.53], [7.0, 0.67, 8.74], [7.11, 7.45, 10.49], [7.47, 3.67, 5.54], [0.57, 9.1, 8.86], [2.35, 0.49, 8.65], [8.58, 3.24, 8.26], [0.11, 5.04, 3.09]], "P": [[5.2, 6.57, 5.07], [9.54, 0.35, 6.05], [3.25, 2.24, 5.95], [3.28, 9.86, 8.62], [4.85, 9.94, 2.32], [2.42, 7.41, 4.06], [8.87, 1.28, 1.46], [1.01, 4.32, 2.08], [8.35, 7.92, 0.68], [4.08, 1.75, 0.76], [6.22, 10.31, 7.87]]}}, "density": {"method": "The volume that VASP's r²SCAN+rVV10 gave after the learned potential's quench.", "known_error": "It was 4% from the measured density (root mean square) in 45 oxide glasses and dense films.", "g_per_cm3": 2.88}, "thermal_conductivity": {"method": "Calculated by the harmonic theory of Allen and Feldman, in r²SCAN+rVV10 without spin, by our plane-wave PAW DFT code. That relaxed the cell's atoms again at its volume, to 0.003 eV/Å, and found its force constants by perturbation theory, at 500 eV and Γ. They were interpolated to 4×4×4 wavevectors, with the long-ranged forces of the Born charges. A mode's diffusivity sums its couplings to the others by the heat flux, and we gave that sum's delta function a Gaussian's standard deviation of 1.5 meV, which is four spacings of the lower half of the modes. The modes have Bose–Einstein statistics, and the structure is frozen at every temperature. Anharmonicity, the long free paths of sound waves, any electrons' heat and a film's interfaces are left out.", "known_error": "It usually reads low, and it failed its check on films. For about 55 bulk oxide glasses at room temperature, it gave a median 0.8 of the measured value, and 0.65 to 1.1 for eight in ten. About a quarter of those were measured as diffusivities, which we multiplied by our own heat capacities. For 19 oxide and nitride films the median was 0.8 too, but that range was 0.5 to 1.6, and it predicted the changes between one laboratory's films no better than assuming none. In–Zn and In–Ga–Zn oxides read 0.45 to 0.75, and no oxide of Hf or Zr could be checked. Other temperatures are nearly unchecked, and the cold values can be much lower still, as Si₃N₄'s was at 100 K.", "cautions": ["Some of these results are doubtful; see the notes after them."], "at_300_k_w_per_m_k": 1.08, "along_x_y_and_z_at_300_k_w_per_m_k": [1.12, 0.999, 1.12], "by_temperature_w_per_m_k": {"100 K": 0.465, "150 K": 0.691, "200 K": 0.86, "250 K": 0.986, "300 K": 1.08, "400 K": 1.2, "500 K": 1.27, "600 K": 1.32}, "notes_on_the_results": {"cautions": ["In this cell, some interpolated modes away from Γ are imaginary, and are left out."]}}, "dielectric_response": {"method": "Perturbation theory in r²SCAN+rVV10 by our DFT code, on a shifted 2×2×2 mesh, with the ions' part from the harmonic modes at Γ. One soft mode can dominate that part in a cell.", "known_error": "These weren't themselves checked against measurements. In 356 oxide cells both constants were a median 2% above those of a method in VASP, whose static constant erred by about 25% against measured oxides. That one was 1.6 to 1.8 times too high for five of nine films with much La or Zr, and only 0.4 to 0.6 of the four highest measured constants, those of Nb₂O₅, SrTa₂O₆, LaLuO₃ and a bismuth borate.", "electronic_dielectric_constant": 2.56, "static_dielectric_constant": 6.45, "mean_born_charges_e": {"Al": 2.81, "O": -1.69, "P": 3.58}}, "run_times": ["r²SCAN+rVV10 relaxation, perturbation theory with a field and Allen–Feldman sums in our DFT code (101 atoms): 303 s on 16 vCPUs (AMD EPYC)."]}